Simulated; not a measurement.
{"formula": "Ti2V", "space_group": "Cmmm", "property": "a calculation that gave no result", "of": {"calculation": "the spins' linear response", "settings": {"transition": "Néel", "functional": "r2SCAN"}}, "method": {"name": "the spins' linear response, for the crystal as relaxed in r²SCAN", "program": "dft"}, "notes": ["The remaining notes are on the crystal's structure and ground state.", "r²SCAN can give a metal moments that are too large, or that the real one lacks, and can choose the wrong order.", "r²SCAN's large moments on V made several metals' volumes over 5% too large in our tests."], "caution": "The crystal's structure or ground state is in some doubt; see the notes after the results.", "structure": {"cell": {"a": 4.524, "b": 9.785, "c": 4.491}, "sites": [["Ti", "2a", 0, 0, 0], ["Ti", "2c", 0.5, 0, 0.5], ["Ti", "4i", 0, 0.3251, 0], ["V", "4j", 0, 0.1656, 0.5]], "relaxed_in": "r²SCAN", "starting_structure": "a calculated one from the Open Quantum Materials Database"}, "ground_state": {"method": "r²SCAN", "program": "dft", "energy_above_hull_meV_per_atom": 43, "magnetic_order": "antiferromagnetic"}, "notes_on_the_results": {"notes": ["The calculation in r²SCAN gave no ordering temperature. The response couldn't be completed, as happens where a moment dies on the finer mesh or the state is unstable, so there are no values.", "The remaining notes are on the crystal's structure and ground state.", "The crystal's relaxation began in space group Pmmn with 12 atoms in the primitive cell, and ended within 0.03 Å of the higher symmetry of space group Cmmm."]}, "run_times": {"this_calculation": ["r²SCAN single point (12 atoms, 72 k-points, spin-polarised, light settings): 17 s on 4 vCPUs (AMD EPYC).", "r²SCAN single point with exchange couplings, stopped by an error (12 atoms, 432 k-points, spin-polarised): 5.6 min on 16 vCPUs (AMD EPYC).", "Together these used 90 vCPU-minutes."]}}